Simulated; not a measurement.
{"formula": "Sr2Ru2As2N", "space_group": "C2/m", "property": "orbital make-up of the electronic states", "method": {"name": "r²SCAN, with Löwdin's projections of the states", "program": "our DFT code", "known_error": "In our tests on 61 crystals, our DFT code and VASP agreed within 0.05 eV on a centre and 1 point on a share nine times in ten, but another choice of orbitals often changes a share by 10 to 60% of itself, and typically moves a centre by 0.1 eV, or by 0.3 for an early metal's d and 0.7 for a metal's p."}, "notes": ["Our DFT code projects the states on free atoms' orbitals, made orthogonal by Löwdin's method, and our own script averages over energy, so counts and shares are approximate.", "A shell's centre is the mean energy of the middle 80% of its filled states, over all its element's atoms, and its marks are the means around their 10% and 90% points. Its count includes its share of the bonds, so a formally empty shell has one too.", "What a shell has below the lowest energy that is counted, as in the 2s bands of N, O and F, is left out, so its count can be short.", "Energies are from the Fermi level, and states are counted down to −12 eV, or −17 for As 4s. A shell may have gaps between its marks, so its centre is a mean and needn't be a level. Weight in a distant band can pull a mark far out, and the centre too.", "Densities of states are of both spins, and are converged to about 5%, except beside narrow peaks and in dips. Those at the Fermi level are averaged over about 0.1 eV, so beside a steep edge they take in its tail.", "The rest of the states lies in shells that aren't named, such as most elements' outer s, or in no orbital, as between the atoms. Most metals' empty p shells aren't projected on, so their neighbours' counts and shares take in part of that weight.", "The empty d shell of Sr is projected on for the shares, and not for the counts.", "The d shell of Sr is wide enough to take in part of the neighbours' states, so its weight at the Fermi level can be too high."], "structure": {"cell": {"a": 11.493, "b": 4.018, "c": 7.217, "beta": 123.75}, "sites": [["Sr", "4i", 0.4411, 0, 0.6969], ["Ru", "4i", 0.1826, 0, 0.0639], ["As", "4i", 0.1851, 0, 0.728], ["N", "2a", 0, 0, 0]], "relaxed_in": "r²SCAN", "starting_structure": "a calculated one from the Alexandria database"}, "values": {"filled_shells": {"Ru 4d": {"electrons_per_atom": 7.2, "centre_eV": -3.1, "lower_mark_eV": -5.9, "upper_mark_eV": -0.8}, "As 4s": {"electrons_per_atom": 1.7, "centre_eV": -11.79, "lower_mark_eV": -12.2, "upper_mark_eV": -8.1}, "As 4p": {"electrons_per_atom": 3.9, "centre_eV": -3.86, "lower_mark_eV": -5.3, "upper_mark_eV": -1.3}, "N 2p": {"electrons_per_atom": 4.1, "centre_eV": -5.29, "lower_mark_eV": -6.6, "upper_mark_eV": -2.2}}, "states_at_the_fermi_level_per_eV_per_atom": 0.45, "mean_states_per_eV_per_atom_in_ranges_from_the_fermi_level": {"−1.5 to 0 eV": 0.46, "−0.3 to 0 eV": 0.55, "0 to 0.3 eV": 0.42, "0 to 1.5 eV": 0.57}, "shares_at_the_fermi_level_percent": {"Ru 4d": 54, "As 4p": 15, "Sr 4d": 14, "N 2p": 10, "As 4s": 1, "the rest": 5}, "states_at_the_fermi_level_per_eV_per_atom_of_its_element": {"Sr 4d": 0.23, "Ru 4d": 0.86, "As 4s": 0.019, "As 4p": 0.24, "N 2p": 0.31}}, "ground_state": {"method": "r²SCAN", "program": "our DFT code", "energy_above_hull_meV_per_atom": 0, "magnetic_order": "none"}, "notes_on_the_results": {"notes": ["Within 1.5 eV of the Fermi level the density of states, per eV and atom and averaged over about 0.1 eV, is highest (0.80) at +1.05 eV. Within 1.5 eV of the Fermi level it is lowest (0.36) at −0.85 eV."]}, "run_times": {"this_property": ["Our DFT code, r²SCAN single point with density of states, 2 runs (7 atoms, 10×10×10 k-mesh, 19×19×19 k-mesh for the density of states): 75 to 78 s each on 16 vCPUs (AMD EPYC).", "Of these, the runs added for the analysis of the shells (methods run: r²SCAN) used 20 vCPU-minutes.", "Of these, the runs added for the analysis of the Fermi level (methods run: r²SCAN) used 21 vCPU-minutes.", "A calculation may also rest on runs that weren't added for it."]}}